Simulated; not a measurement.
{"step": "Ni(tmeda)Cl2* → Ni(CH3N(CH2)CH2CH2N(CH3)CH3)Cl2* + H*", "covered_by": "CH3*, 8 in the cell, or 5.2 a nm²", "abbreviations": {"tmeda": "tetramethylethylenediamine, C6H16N2"}, "face": "NiSi(111)", "about": "Part of a network of reactions for the thermal atomic layer deposition of NiSi on itself. The slab was cut from the crystal at rev-vdW-DF2's lattice (a = 5.156, b = 3.364, c = 5.600 Å), and is 8.2 Å thick, with its lowest 57% of atoms held and Ni and Si outermost. In rev-vdW-DF2 it had the lowest surface energy, by only 1 to 3%, of 39 endings of 9 low-index faces that aren't polar, each in its smallest cell, at chemical potentials midway between those of the film's equilibria with its two neighbouring solids. In rev-vdW-DF2's tests of this slab with Cl, CO and an adatom, a finer k-mesh than the energies' moved an energy of adsorption by up to 0.01 eV (0.8%), a wider cell (where the site was the same) by 0.009 eV (0.7%), and more held layers by 0.03 eV (2.3%), where the percentages are of those energies' mean size.", "method": "Plane-wave PAW DFT in our DFT code. rev-vdW-DF2 made the structures and vibrations, from starts that learned potentials proposed, and r²SCAN+rVV10, optB88-vdW and RPBE are single points on those structures. optB88-vdW is close kin to rev-vdW-DF2, so their agreement shows little. RPBE has no dispersion, so it binds large fragments too weakly, to the slab and to each other. A star marks what is adsorbed. Energies are electronic, with no zero-point energy unless they say so. PET-MAD ran with D3 dispersion. The slab is Ni56Si64, with its lowest 68 atoms held, in a cell of 1.54 nm² by 30 Å, with a dipole correction. Its k-mesh is 2×2 shifted for structures and 3×3 shifted for energies, which are extrapolated from a Gaussian smearing of 0.2 eV. Each energy had a search for lower electronic states. rev-vdW-DF2's also tested for a magnet, and the other methods have spin only where it found one. In a bond or a structure the slab's atoms are marked (s) and the layer's (l), and z is from the slab's highest atom under the layer alone. Atoms count as bonded within 1.22 times the sum of their covalent radii plus 0.1 Å, and hollows of different stacking aren't told apart. Wavenumbers are with the slab held still, so by the reduced mass the stretch of a bond to one of its atoms is too low, by up to about half where that atom is much the lighter. The layer is held still too, so the stretch of a heavy atom's bond to one of its light atoms can be several times too low. The layer's copies are spectators, and whatever the equation names is added to them. Every structure has that same count, which stay whole on the slab but are arranged anew, and its energy is taken against the layer alone, as its own search arranged it, which needn't be the lowest way. What is added can squeeze the spectators into the rest of a small cell, which can cost more than on a wide face at this coverage. Only a metal atom that is added, bare or in a complex, may bond to spectators, and not if one of its ligands is their like. Any other bond to one counts as another species, and so as another step. Whether such a layer would form, or last at a process's temperature, isn't tested here. Each reactant and product is at its lowest found, in a cell of its own with the whole layer. But Ni(tmeda)Cl2* was sought by landing the free molecule, so a lower form may lie behind a barrier. A path may pass through such a form, and the values still count from the given one.", "the_layer_alone_in_rev-vdW-DF2": {"copies_by_their_bonds": {"C to 1 Si": 8}}, "search": "The learned potential PET-MAD began 18 scans and 40 guesses with the bonds half made, tried tops in 80 further arrangements of the spectators, and refined the lowest. DFT tried 3 of its lowest paths, and a lower one may exist. Moves between sites, of the spectators too, are taken to be faster than the step.", "known_errors": ["Against 15 barriers of small molecules on Ru, Rh, Ir and NiAl, derived from measurements (three are those of functionals that match molecular beams, one of them RPBE), the mean absolute error was 0.41 eV (46% of the mean size) in rev-vdW-DF2, 0.50 (55%) in r²SCAN+rVV10, 0.35 (39%) in optB88-vdW and 0.16 (18%) in RPBE. On average rev-vdW-DF2 put the 7 from the gas 0.56 eV (77%) too low, the 5 splittings on the surface 0.29 eV (31%) too low and the 3 recombinations 0.28 eV (22%) too high. In rev-vdW-DF2, 29 differences between them of over 0.2 eV (0.87 on average) were 58% off, and 86% had the right sign. So rev-vdW-DF2 missed our pass mark (0.2 eV and 25%, with differences under 50% off and 85% right in sign). RPBE met it. Trends between faces are barely tested. No measured case had a halogen, a precursor or a large ligand, or was on Mo or a silicide.", "In all 26 whole reactions that were checked against tabulated enthalpies (of metal halides, carbonyls and RuO₄), all four methods put the way from the gaseous precursor to the film too far uphill, by a mean 1.6 to 1.9 eV a molecule (47% to 57% of the mean size). Their spread doesn't show this error, and how it's shared among the steps is unknown.", "That check is of clean faces. Among spectators only two values were checked, water's binding among O on Ru and CO's barrier to burning among O on Rh (with 0.44 of a layer, against the measured 0.5), and the mean absolute error was 0.18 eV (20% of the mean size) in rev-vdW-DF2, 0.33 (37%) in r²SCAN+rVV10, 0.18 (21%) in optB88-vdW and 0.27 (30%) in RPBE. These are too few for a pass.", "A lower arrangement may exist. A fragment that is no step's reactant has seldom had such a start.", "Of 161 random states and tops on covered faces, a search twice as long from another seed found one lower by over 0.1 eV for 29 (18%), by 1.12 eV at most, and only a higher one for 25. It found one for 1 of the 2 that had none.", "In 14 random cases with no spin in the narrower cells, VASP's r²SCAN+rVV10 gave the saddles' heights over their two ends within 0.008 eV of this program's on average (1.0% of their mean size), and 0.04 eV at worst."], "outcome": "The top is a saddle that was converged on DFT's forces, with a negative curvature along its mode. DFT relaxations from its two sides gave the structures before and after it. Those could stop at 0.05 eV/Å, so either may be a shelf and no true minimum.", "top_above_the_reactants_eV": {"covered": {"rev-vdW-DF2": 2.06, "r²SCAN+rVV10": 1.89, "optB88-vdW": 2.13, "RPBE": 2.51, "range": "0.62 eV, 29% of their mean size (0.24 eV without RPBE)"}, "clean": {"r²SCAN+rVV10": 1.73, "optB88-vdW": 1.75, "RPBE": 1.93}}, "top_above_the_free_molecule_eV": {"covered": {"rev-vdW-DF2": 1.45, "r²SCAN+rVV10": 1.8, "optB88-vdW": 1.31, "RPBE": 3.18, "range": "1.87 eV, 97% of their mean size (0.49 eV without RPBE)", "signs": "agree"}, "clean": {"r²SCAN+rVV10": -0.45, "optB88-vdW": -0.61, "RPBE": 1.44}}, "rise_of_the_top_from_the_clean_face_eV": {"r²SCAN+rVV10": 2.24, "optB88-vdW": 1.92, "RPBE": 1.73, "signs": "agree"}, "rates": {"about": "By transition-state theory, at kT/h over the highest in free energy of the top and the two sides, with no tunnelling, diffusion or count of equivalent paths. Where two fragments meet, a constant is per site, and is to be multiplied by both coverages. The adsorbate's atoms vibrate harmonically on a rigid slab, with imaginary modes and those under 50 cm⁻¹ raised to that, which understates the entropy of what is loosely bound. They leave out the layer's own vibrations and the entropy of its arrangements. The products apart have no energy here, so no rise to them is counted.", "°C": [200, 300, 400], "forward": {"rev-vdW-DF2_zero_point_change_to_the_top_eV": -0.2, "rev-vdW-DF2_prefactor_over_the_top_at_300_°C_per_s": "1.2e+13", "log10_rate_constant_per_s": {"rev-vdW-DF2": [-6.9, -3.3, -0.8], "r²SCAN+rVV10": [-5.0, -1.7, 0.5], "optB88-vdW": [-7.6, -3.9, -1.3], "RPBE": [-11.6, -7.2, -4.1], "range": [6.6, 5.5, 4.6], "range_without_RPBE": [2.6, 2.2, 1.8]}}, "from_the_gas": {"about": "Of an ideal gas that is trapped at every collision, and then either leaves or takes this step, on 15 sites a nm². It assumes a free way to where the path begins, which may be a ready hole in the layer, so the real chance may be orders of magnitude lower.", "collisions_per_site_and_s_at_10_Pa": [5200.0, 4700.0, 4300.0], "log10_chance_per_collision_if_the_way_in_is_free": {"rev-vdW-DF2": [-18.4, -15.7, -13.8], "r²SCAN+rVV10": [-22.0, -18.7, -16.4], "optB88-vdW": [-16.8, -14.5, -12.8], "RPBE": [-36.7, -30.9, -26.7], "range": [19.9, 16.4, 13.9], "range_without_RPBE": [5.2, 4.2, 3.6]}}}, "in_rev-vdW-DF2": {"apart": {"Ni(tmeda)Cl2*": "no bond to the slab"}, "along_the_path": {"before": {"eV_against_the_top_on_the_structures_mesh": -1.39, "parting_C2–H5_Å": 1.1, "bonded": "Cl to 1 Ni; Cl to 1 Si"}, "top": {"eV_against_the_top_on_the_structures_mesh": 0.0, "parting_C2–H5_Å": 1.65, "bonded": "Cl to 1 Ni; Cl to 1 Si"}, "after": {"eV_against_the_top_on_the_structures_mesh": -0.77, "parting_C2–H5_Å": 3.38, "bonded": "H to 1 Si; Cl to 1 Ni; Cl to 1 Si"}}, "at_the_top": {"bonds_to_the_slab_Å": {"Cl26–Ni(s)": [2.37], "Cl27–Si(s)": [2.24]}, "own_bonds_Å": {"Ni1–C2": 1.96, "Ni1–H5": 1.5, "Ni1–N6": 2.23, "C2–N6": 1.45, "N6–C7": 1.46, "N6–C11": 1.45, "C11–C14": 1.53, "Ni1–N17": 2.19, "C14–N17": 1.48, "N17–C18": 1.48, "N17–C22": 1.47, "Ni1–Cl26": 2.34, "Ni1–Cl27": 2.33}, "bader_charge_e": -0.59, "bader_charges_e": {"Ni1": 0.66, "C2": 0.21, "N6": -1.0, "C7": 0.34, "C11": 0.36, "C14": 0.32, "N17": -0.94, "C18": 0.3, "C22": 0.31, "Cl26": -0.57, "Cl27": -0.69}, "work_function_eV": {"the_layer_alone": 4.12, "with_it": 2.91}, "moment_of_the_cell_μB": 0.92, "wavenumbers_cm-1": "683i 36 45 48 56 78 83 92 106 135 146 157 189 191 201 213 228 237 252 260 286 289 311 355 380 425 435 452 463 582 609 775 780 854 916 937 1005 1015 1042 1058 1082 1091 1106 1135 1153 1158 1210 1229 1244 1275 1286 1343 1366 1389 1399 1414 1426 1432 1433 1439 1442 1449 1452 1458 1465 1838 2819 2858 2874 2876 2883 2947 2959 2974 2993 3002 3011 3031 3047 3052 3060", "to_the_nearest_spectators_Å": ["H4–H(l) 2.08", "H5–H(l) 2.32", "Cl27–H(l) 2.47"]}}, "notes": ["Each method takes the free molecule at its own lowest spin, with 0 unpaired electrons in rev-vdW-DF2, but 2 in r²SCAN+rVV10 and 2 in RPBE. On the surface they all began from rev-vdW-DF2's spin, so one that favours another may bind it too weakly, by up to several tenths of an eV.", "Ni(tmeda)Cl2* is bound differently on the clean face (Ni to 1 Si; Cl to 1 Si (×2)), so the two faces' values are of unlike states.", "In RPBE the reactant lies above the free molecule at this structure, so barriers and rates from that state mean little there."], "doubts": ["Some of these results are doubtful; see the notes after them."], "notes_on_the_results": {"doubts": ["On PET-MAD 17 of 112 starts of Ni(tmeda)Cl2* on the clean face broke up, so it may split as it lands. Its state is only the lowest that stayed whole."]}, "run_times": ["a search for a fragment's layers with the learned potential PET-MAD (200 atoms): 7,613 s on 16 vCPUs (AMD EPYC).", "anneals by molecular dynamics, and relaxations with a learned potential, and not DFT (152 atoms): 76 s on one shared H100.", "relaxations with a learned potential, and not DFT (152 atoms): 1 s on one shared H100.", "rev-vdW-DF2 relaxation of a slab in our DFT code, 5 runs (152 atoms): 184 to 1,016 s each on 16 vCPUs (AMD EPYC, Intel Xeon).", "rev-vdW-DF2 single point on a slab in our DFT code, with a search for lower electronic states, 3 runs (152 atoms): 53 to 969 s each on 16 vCPUs (AMD EPYC, Intel Xeon).", "a search for a fragment's poses with the learned potential PET-MAD (147 atoms): 1,884 s on 16 vCPUs (AMD EPYC).", "a search for a step's saddles with the learned potential PET-MAD, 2 runs (147 to 179 atoms): 3,612 to 4,044 s each on 16 vCPUs (AMD EPYC).", "a search for a fragment's poses among spectators with the learned potential PET-MAD (179 atoms): 1,091 s on 16 vCPUs (Intel Xeon).", "a run of our DFT code that needed more memory (179 atoms): 17,638 s on 16 vCPUs (Intel Xeon).", "rev-vdW-DF2 search for a saddle and its ends in our DFT code, with the learned potential PET-MAD choosing the steps (179 atoms): 26,731 s on 32 vCPUs (Intel Xeon).", "r²SCAN+rVV10 single point on a slab in our DFT code, with a search for lower electronic states (152 atoms): 402 s on 16 vCPUs (Intel Xeon).", "optB88-vdW single point on a slab in our DFT code, with a search for lower electronic states (152 atoms): 94 s on 16 vCPUs (AMD EPYC).", "RPBE single point on a slab in our DFT code, with a search for lower electronic states (152 atoms): 92 s on 16 vCPUs (AMD EPYC).", "rev-vdW-DF2 single point on a slab in our DFT code, with a search for lower electronic states (179 atoms): 578 s on 32 vCPUs (Intel Xeon).", "r²SCAN+rVV10 single point on a slab in our DFT code, with a search for lower electronic states (179 atoms): 409 s on 32 vCPUs (AMD EPYC).", "optB88-vdW single point on a slab in our DFT code, with a search for lower electronic states (179 atoms): 467 s on 32 vCPUs (Intel Xeon).", "RPBE single point on a slab in our DFT code, with a search for lower electronic states (179 atoms): 298 s on 32 vCPUs (Intel Xeon).", "rev-vdW-DF2 force constants of an adsorbate by finite differences in our DFT code, 5 runs (179 atoms): 1,992 to 2,945 s each on 16 vCPUs (AMD EPYC, Intel Xeon)."]}